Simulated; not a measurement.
{"formula": "BiSiSe3", "space_group": "R-3", "property": "point defect", "of": {"defect": "N on Se's site"}, "method": {"name": "HSE06 supercell at one k-point, with the atoms held where r²SCAN+rVV10 left them after a search in PBEsol, and corrected for its size", "program": "VASP 6.6.1, with our DFT code for the band gap and the permittivities, and pydefect 0.10.1 for the correction"}, "notes": ["Charges from +1 to −1 were calculated, in a supercell of 50 atoms whose images lie 10.4 Å apart. There, at one mean-value k-point, away from Γ, VASP relaxed ten defect structures with PBEsol, and then, with r²SCAN+rVV10, the best at each charge that the defect held. A relaxation stops, often at its first step in the second functional, once it is predicted to gain under 4 meV more in the first or 8 meV in the second, and that gain is counted. One that runs out of steps may have up to 50 meV left. The size correction (after Kumagai and Oba) uses a static permittivity of 7 to 29 by axis.", "Only the nearest neighbours are listed, so longer bonds may be left out.", "A shallow level's depth isn't the hybrid's own, since the model takes its mass and permittivity from the study in r²SCAN.", "The remaining notes are on the crystal's structure and ground state.", "The ground state's two gaps alone don't show whether spin–orbit coupling has inverted the bands.", "Without spin–orbit coupling, the gap in r²SCAN+rVV10 of a compound of Pb, Bi or Po can be far wider than the real one, as it is in PbTe and Bi₂Te₃.", "With spin–orbit coupling a gap in r²SCAN+rVV10 is usually too narrow, unless the bands are inverted, so it needn't be nearer the real one than the gap without."], "structure": {"cell": {"a": 6.797, "c": 20.546}, "sites": [["Bi", "6c", 0, 0, 0.1671], ["Si", "6c", 0, 0, 0.4442], ["Se", "18f", 0.0018, 0.3207, 0.5908]], "relaxed_in": "r²SCAN+rVV10", "starting_structure": "a guess, made by putting other elements into another crystal's structure, and relaxing or resizing it with learned potentials"}, "values": {"host_band_gap_eV": 1.3, "stable_charges": [0, -1], "transition_levels": [{"charges": "0/-1", "above_valence_band_eV": 0.02, "below_conduction_band_eV": 1.28, "kind": "shallow acceptor"}]}, "ground_state": {"method": "r²SCAN+rVV10", "program": "our DFT code", "energy_above_hull_meV_per_atom": 0, "magnetic_order": "none"}, "notes_on_the_results": {"notes": ["VASP then ran HSE06 on two of the defect's structures and on the perfect cell, with the atoms held. Those are the states that were stable in r²SCAN or might become so, and the hybrid hasn't tested any other charge. The valence-band top is the perfect cell's highest level, moved by r²SCAN's step from its k-point to the true top, and the gap of 1.3 eV is HSE06's by our DFT code. These values leave out spin–orbit coupling, which narrows the ground state's gap by 0.52 eV.", "As the Fermi level rises through the gap, the defect's charge goes from 0 to −1. (0/−1) is shallow: no deeper state of its hole was found, and a hydrogen-like model with a calculated band mass of 0.54 free-electron masses binds it by roughly 0.022 eV. No positive state was found to be stable in the gap.", "Counting from the valence-band top, the study from r²SCAN+rVV10's energies, in the same gap, has (0/−1) shallow, about 0.022 eV from the valence-band top by a hydrogen-like model.", "At a charge of −1, it has 1 Si at 1.72 Å, where Se had 1 Si at 2.29 Å, and lies 0.8 Å off the site."], "on_the_method": {"known_error": "Only two deep acceptors' levels were checked, which were 0.06 and 0.13 eV deeper than measured."}}, "run_times": {"this_property": ["Our DFT code, r²SCAN single point, 2 runs (10 atoms): 10 s (50 k-points) and 22 s (196 k-points) on 4 vCPUs (Intel Xeon).", "Our DFT code, r²SCAN single point with band energies, 2 runs (10 atoms, 50 k-points): 9 s (bands at 3 k-points) and 19 s (bands at 36 k-points) on 4 vCPUs.", "Our DFT code, HSE06 single point with band energies (10 atoms, 4×4×4 k-mesh, bands at 1 k-point): 2.0 min on 16 vCPUs (Intel Xeon).", "Our DFT code, r²SCAN single point with band energies (10 atoms, 81 k-points, bands at 4 k-points): 10 s on 4 vCPUs (Intel Xeon).", "Our DFT code, r²SCAN DFPT Γ-point phonons, permittivity and Born charges with their ground state (10 atoms, 98 k-points, further k-points of its own for the field's response): 97 s on 16 vCPUs (Intel Xeon).", "pydefect, finite-size charge corrections, 10 runs: 2 to 4 s each on 4 vCPUs, summing to 29 s.", "Its runs, timed or not, include those on the perfect crystal, and the semilocal search for the defect's structures."]}}